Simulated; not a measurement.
{"formula": "Sc2VMoO6", "space_group": "R3", "property": "electronic permittivity and Born charges", "method": {"name": "HSE06 perturbation theory, with the ions held, on the structure from r²SCAN+U (U = 1 eV on V and 2.7 eV on Mo), in its magnetic order", "program": "our DFT code", "known_error": "In our tests of HSE06 on 15 magnetic insulators, beside four in which it gave no value or didn't finish, the electronic permittivity was typically 6% from the measured one, and no crystal's mean error was much over 10%, except in two compounds of Eu, whose values were 20 and 51% too high, but no tested crystal had a moment on a 4d or 5d metal."}, "notes": ["The indices and the reflectance, at normal incidence, hold well below the gap and above the vibrations, and the polarisability is by Clausius and Mossotti's relation. A single permittivity is a mean over directions, and the single index and the reflectance follow from the mean electronic permittivity. The principal indices are listed lowest first, and the birefringence is their spread.", "Tensors have x along a and y in the plane of a and b, and a Born tensor is that of the atom at its site's listed position, with a row for each direction of the field. An element's sites are numbered in the structure's order.", "The structure's stability wasn't tested in HSE06.", "The remaining notes are on the crystal's structure and ground state.", "In r²SCAN+U, our DFT code puts Mo₂O₃, of which our lists have no measured sample, 0.2 eV per Mo below a mixture of Mo and MoO₂, with the metal at its fitted energy. VASP, whose U acts on other orbitals, puts it 0.1 eV above. So the energy of a reaction in which trivalent Mo changes its valence is unsure by a few tenths of an eV per Mo, which can bear on the energy above the hull.", "The gap in r²SCAN+U may be too narrow, but a U on Mo or W can also open a gap in a crystal that is really a metal.", "r²SCAN+U can choose the wrong magnetic order, or give one to a crystal that really has none."], "structure": {"cell": {"a": 5.271, "c": 14.189}, "sites": [["Sc", "3a", 0, 0, 0], ["Sc", "3a", 0, 0, 0.499], ["V", "3a", 0, 0, 0.7058], ["Mo", "3a", 0, 0, 0.2056], ["O", "9b", -0.002, 0.7056, 0.6094], ["O", "9b", 0.033, 0.3512, 0.7732]], "relaxed_in": "r²SCAN+U (U = 1 eV on V and 2.7 eV on Mo)", "starting_structure": "a calculated one from the Alexandria database"}, "values": {"electronic_permittivity": 5.08, "refractive_index": 2.25, "principal_refractive_indices": [2.234, 2.263, 2.263], "birefringence": 0.029, "reflectance_below_the_gap": 0.148, "electronic_polarisability_Å3_per_formula_unit": 15.7, "electronic_permittivity_tensor": [[5.12, 0, 0], [0, 5.12, 0], [0, 0, 4.99]], "born_charges_e": [{"site": "Sc1", "mean": 4.02, "tensor": [[4.08, -0.05, 0], [0.05, 4.08, 0], [0, 0, 3.92]]}, {"site": "Sc2", "mean": 3.97, "tensor": [[4.25, -0.04, 0], [0.04, 4.25, 0], [0, 0, 3.42]]}, {"site": "V", "mean": 3.73, "tensor": [[3.65, 0.37, 0], [-0.37, 3.65, 0], [0, 0, 3.9]]}, {"site": "Mo", "mean": 2.93, "tensor": [[2.97, -0.07, 0], [0.07, 2.97, 0], [0, 0, 2.84]]}, {"site": "O1", "mean": -2.41, "tensor": [[-2.33, 0.14, -0.54], [0.09, -2.6, -0.59], [-0.63, -0.59, -2.29]]}, {"site": "O2", "mean": -2.48, "tensor": [[-2.2, -0.23, 0.36], [-0.04, -2.83, -0.76], [0.52, -0.84, -2.41]]}]}, "ground_state": {"method": "r²SCAN+U", "program": "our DFT code", "energy_above_hull_meV_per_atom": 32, "magnetic_order": "antiferromagnetic"}, "run_times": {"this_property": ["Our DFT code, HSE06 single point (20 atoms, 25 k-points, spin-polarised): 2.0 min on 16 vCPUs (Intel Xeon).", "Our DFT code, HSE06 DFPT permittivity and Born charges with their ground state (20 atoms, 25 k-points, further k-points of its own for the field's response, spin-polarised): 5.0 min on 32 vCPUs (AMD EPYC).", "Together these used 3.2 vCPU-hours."]}}